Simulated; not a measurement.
{"formula": "MgCrZn4", "space_group": "F-43m", "property": "magnetic ground state among collinear orders", "method": {"name": "r²SCAN", "program": "dft", "known_error": "On metals of V to Ni other than oxides and halides in our tests, it told rightly whether a magnet has a net moment or is an antiferromagnet in 82 of 96, made strong magnets' net moments 14% too large on average, and gave moments to 13 of 22 that have no magnetic order. Its competing phases and elements may have used any of our builds. Put on one zero, their energies agreed within 0.13 meV per atom in nine of ten, but about one magnetic run in fifty ended in another state."}, "notes": ["The moments are spins alone, and a site's is that within a sphere whose radius is about 0.4 of its atom's shortest bond.", "Moments that are too large can reverse the polarisation's sign, as they do in iron.", "r²SCAN puts the magnetic metals Cr, Fe and Co too low in energy beside many of their compounds, so one that has been made can seem unstable, most of all where that element is among its competing phases.", "In our tests r²SCAN made most magnetic metals' net moments too large, a few by over half. A weak moment can be several times too large, and even a large one may not be real."], "caution": "Some of these results are doubtful; see the notes after them.", "structure": {"cell": {"a": 7.144}, "sites": [["Mg", "4a", 0, 0, 0], ["Cr", "4c", 0.25, 0.25, 0.25], ["Zn", "16e", 0.6245, 0.6245, 0.6245]], "relaxed_in": "r²SCAN", "starting_structure": "a calculated one from the Alexandria database"}, "values": {"magnetic_order": "ferromagnetic", "kind_of_order_is_decided_in_this_method": true, "net_moment_μB_per_formula_unit": 4.07, "magnetisation_T": 0.52, "site_moments_μB": {"Mg": -0.03, "Cr": 3.86}, "spin_polarisation_at_fermi_level_percent": -51, "list_of_orders": [{"order": "parallel spins", "energy_meV_per_magnetic_atom": 0}, {"order": "spins opposed in 1/4 of the Cr–Cr pairs at 5.05 Å and half at 7.14 Å", "energy_meV_per_magnetic_atom": 104}, {"order": "spins opposed in half of the Cr–Cr pairs at 5.05 Å and all at 7.14 Å", "energy_meV_per_magnetic_atom": 150}, {"order": "spins opposed in 2/3 of the Cr–Cr pairs at 5.05 Å and none at 7.14 Å", "energy_meV_per_magnetic_atom": 159}]}, "ground_state": {"method": "r²SCAN", "program": "dft", "energy_above_hull_meV_per_atom": 37}, "notes_on_the_results": {"notes": ["By their coarse meshes of k-points, the list's energies can be several meV off.", "The polarisation is averaged over about 0.1 eV, and is negative since it favours the minority spin.", "This is the lowest state found from five collinear starts. The list's distances and energies, per Cr, are from rougher runs with fewer k-points, on the structure relaxed from parallel spins. With the two compared states relaxed and with the full k-points, the best other state of short period (spins opposed in half of the pairs at 5.05 Å and all at 7.14 Å) lies 161 meV per Cr higher. An order that turns over less often, as with two layers up and two down, or unevenly, as with one spin in four, lies closer to parallel spins, at +104 meV per Cr in the rougher runs, but isn't counted as the best other state. The list leaves out further states, from +193 up."]}}